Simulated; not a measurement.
{"formula": "C15H14Cl2CuN6O2", "space_group": "P-1", "property": "refractive index and optical absorption", "method": {"name": "r²SCAN+rVV10 by independent particles, moved to HSE06's gap, without excitons, local fields, phonons or spin–orbit coupling", "program": "dft", "known_error": "We have no test on magnets, and in our tests on 54 other crystals with direct gaps over 1.2 eV, it missed the refractive index measured below the gap by 3% on average."}, "notes": ["The onsets share the error of HSE06's gap. In our tests on nine magnetic oxides of copper, HSE06's gap was always wider than the measured one, by 1.4 eV on average.", "Coordinates of k are in the reciprocal axes of the conventional cell.", "The remaining notes are on the crystal's structure and ground state.", "Without a U, the gap in r²SCAN+rVV10 of a compound with moments on an open d shell can be several times too narrow.", "r²SCAN+rVV10 can choose the wrong magnetic order, or give one to a crystal that really has none."], "caution": "Some of these results are doubtful; see the notes after them.", "structure": {"cell": {"a": 9.342, "b": 9.38, "c": 11.768, "alpha": 95.6, "beta": 105.01, "gamma": 118.98}, "sites": [["Cu", "2i", 0.0001, 0.0875, 0.1322], ["C", "2i", 0.1187, 0.7465, 0.3512], ["C", "2i", 0.1893, 0.863, 0.4757], ["C", "2i", 0.2039, 0.7377, 0.9108], ["C", "2i", 0.2078, 0.6075, 0.8444], ["C", "2i", 0.2778, 0.8132, 0.5761], ["C", "2i", 0.3116, 0.4463, 0.5442], ["C", "2i", 0.313, 0.3059, 0.5682], ["C", "2i", 0.3335, 0.8391, 0.0245], ["C", "2i", 0.3393, 0.5733, 0.8834], ["C", "2i", 0.4032, 0.3827, 0.2882], ["C", "2i", 0.4055, 0.5267, 0.2639], ["C", "2i", 0.4515, 0.3194, 0.6628], ["C", "2i", 0.4561, 0.601, 0.6191], ["C", "2i", 0.4657, 0.8078, 0.063], ["C", "2i", 0.4696, 0.6787, 0.9937], ["O", "2i", 0.013, 0.4199, 0.6422], ["O", "2i", 0.4249, 0.8227, 0.5478], ["N", "2i", 0.0184, 0.3766, 0.2613], ["N", "2i", 0.0631, 0.7408, 0.8411], ["N", "2i", 0.0651, 0.5423, 0.7412], ["N", "2i", 0.2809, 0.2136, 0.237], ["N", "2i", 0.338, 0.126, 0.2901], ["N", "2i", 0.4947, 0.2354, 0.3746], ["H", "2i", 0.0553, 0.7859, 0.2809], ["H", "2i", 0.0844, 0.8675, 0.4972], ["H", "2i", 0.2188, 0.7332, 0.3287], ["H", "2i", 0.1911, 0.6837, 0.5778], ["H", "2i", 0.2043, 0.182, 0.5126], ["H", "2i", 0.2069, 0.4363, 0.4706], ["H", "2i", 0.2817, 0.9897, 0.4726], ["H", "2i", 0.3006, 0.5168, 0.1905], ["H", "2i", 0.3305, 0.9383, 0.0773], ["H", "2i", 0.3384, 0.4721, 0.8296], ["H", "2i", 0.3272, 0.8997, 0.6654], ["H", "2i", 0.4434, 0.2042, 0.6783], ["H", "2i", 0.4197, 0.3352, 0.9717], ["H", "2i", 0.4257, 0.1142, 0.8521], ["Cl", "2i", 0.046, 0.1687, 0.9577], ["Cl", "2i", 0.0929, 0.017, 0.7178]], "relaxed_in": "r²SCAN+rVV10", "starting_structure": "a measured one from the Crystallography Open Database"}, "values": {"refractive_index_at_long_wavelengths": 1.75, "electronic_permittivity": 3.07, "refractive_index_at_589_nm": 1.79, "refractive_index_at_589_nm_by_polarisation": {"at 37° from c": 1.64, "at 13° from b": 1.86, "at 53° from c": 1.87}, "birefringence_at_long_wavelengths": 0.218, "birefringence_at_589_nm": 0.228, "abbe_number": 26, "onset_of_direct_absorption_at_1_per_μm_eV": 3.62, "onset_above_band_gap_eV": 0.57, "onset_of_direct_absorption_at_10_per_μm_eV": 4.87, "direct_absorption_at_589_nm_per_μm": 0, "efficiency_of_an_ideal_solar_cell_0.5_μm_thick_by_direct_absorption_percent": 0.9}, "ground_state": {"method": "r²SCAN+rVV10", "program": "dft", "energy_above_hull_meV_per_atom": 392, "magnetic_order": "ferromagnetic", "kind_of_order_is_decided_in_this_method": false}, "notes_on_the_results": {"notes": ["Every transition is moved up by 1.84 eV, which makes the least direct gap 3.14 eV, as in HSE06. The band gap in HSE06 is 3.05 eV, and without a phonon or the flip of a spin nothing is absorbed between the two.", "The transition across r²SCAN+rVV10's least direct gap, at the zone-boundary point k = (0.5, 0, −0.5), is forbidden or nearly so: its Kane energy 2|p|²/m is under 0.01 eV. The first transition at that point whose mean Kane energy is 1 eV or more lies 2.23 eV higher.", "Direct absorption that is under 1 per μm, but can still matter in a thick piece, begins at the least direct gap of 3.14 eV.", "Some polarisation reaches 1 per μm at 3.27 eV, but from 3.35 to 3.60 eV none does, and only at 4.75 eV do they all. The first polarisation lies nearly perpendicular to the ab plane and the last at 64° from a, 59° apart. In between, the strongest absorption falls back to 0.00 per μm, at 3.54 eV.", "Up to 10 eV, the mean ε₂, smoothed by 0.1 eV, has 5 peaks, of which the lowest in energy and the most prominent are 0.29 at 3.8 eV, 3.1 at 5.7 eV, 4.6 at 6.2 eV and 3.6 at 7.2 eV.", "Sunlight (AM1.5G) offers 1.6 mA/cm² above the band gap of 3.05 eV, of which a film 500 nm thick on a mirror, with no reflection at its front, absorbs 0.4 by direct transitions. With only the radiative loss of a perfect absorber with that gap, a film's efficiency would be 0.9%. That is as uncertain as the absorption near the edge.", "The shift exceeds the gap that it corrects, so the strength of the absorption near the edge is uncertain. Where that absorption is strong, the index is uncertain too, even at long wavelengths. In a magnet one shift for all transitions is crude, and those within an ion's own shell, which colour many such crystals, are missing. Local fields would lower the index and the absorption most for light polarised perpendicular to its chains.", "A weaker band lies below the main absorption, and the onset at 1 per μm may be either's.", "The remaining notes are on the crystal's structure and ground state.", "Its volume ends 5% smaller than in the measured structure from which it began. The calculation leaves out thermal and zero-point expansion.", "The magnetic order is undecided, since the lowest states are too close to rank with confidence.", "The gap depends on the order: in r²SCAN+rVV10 and on the same k-points, another state, with opposed spins and no net moment, has a gap that is 0.15 eV wider."]}, "run_times": {"this_property": ["HSE06 single point with band energies (80 atoms, 12 k-points, bands at 6 k-points, spin-polarised): 94 s on 32 vCPUs (AMD EPYC).", "r²SCAN+rVV10 single point with independent-particle optics (80 atoms, 48 k-points, 349 bands, k·p interpolation between the k-points, spin-polarised): 4.7 min on 16 vCPUs (AMD EPYC).", "r²SCAN+rVV10 single point with independent-particle optics (80 atoms, 48 k-points, 1 k-point for the optics, 96 empty bands, spin-polarised): 4.1 min on 16 vCPUs (AMD EPYC).", "Together these used 3.2 vCPU-hours."]}}